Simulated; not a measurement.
{"formula": "Cu2SiS3", "space_group": "Cmc2_1", "property": "Seebeck coefficient against doping and temperature", "of": {"carriers": "electrons"}, "method": {"name": "Boltzmann equation at a constant relaxation time, on HSE06's bands with spin–orbit coupling, as our own script fitted them to its levels and r²SCAN's", "program": "The DFT code and BoltzTraP2 26.3.1", "known_error": "In our only tests with gaps over 1 eV in r²SCAN, on three oxides and TiCoSb, whose gaps reach 2.2 eV, it fell short of all 14 measured coefficients, typically by a third."}, "notes": ["BoltzTraP2 interpolated the bands from 234 k-points that symmetry leaves distinct, and misses further points near the edges by about 1 meV.", "Each mass is that of one parabolic band with as many electrons and the same conductivity or Seebeck coefficient.", "The values without an axis are for grains of all orientations side by side.", "While one sign of carrier conducts, the coefficient depends on how the relaxation time changes with energy, and not on its length. The second set of values has scattering in proportion to the density of states, which in doped crystals missed measurements by more, nearly always falling short, and sometimes had the wrong sign.", "The highest power factor is sought among the dopings of 10¹⁷ to 10²¹ per cm³ that give the coefficient the carriers' own sign, and leave the Fermi level within 0.5 eV of the gap.", "Doping only moves the Fermi level in the static crystal's bands, which is crude at 10²¹ per cm³. Phonon drag and polarons are left out, and whether the crystal can be so doped or so heated isn't calculated.", "The remaining notes are on the crystal's structure and ground state.", "r²SCAN puts Cu's and Ag's filled d levels too high, so such a compound's gap is typically 0.6 to 1.1 eV too narrow, and can close."], "structure": {"cell": {"a": 10.91, "b": 6.352, "c": 6.043}, "sites": [["Cu", "8b", 0.1614, 0.1637, 0], ["Si", "4a", 0, 0.3309, 0.4711], ["S", "4a", 0, 0.3449, 0.8428], ["S", "8b", 0.1616, 0.1771, 0.3749]], "relaxed_in": "r²SCAN", "starting_structure": "a calculated one from the Materials Project"}, "values": {"net_doping_per_cm3": [1e+18, 1e+19, 1e+20, 1e+21], "seebeck_coefficient_microvolt_per_K": {"300 K": [-538, -342, -161, -48], "600 K": [-636, -439, -247, -93], "900 K": [-695, -497, -302, -129]}, "seebeck_coefficient_with_scattering_by_density_of_states_microvolt_per_K": {"300 K": [-472, -278, -111, -6], "600 K": [-569, -371, -182, -28], "900 K": [-623, -425, -231, -58]}, "seebeck_coefficient_by_axis_microvolt_per_K": {"a": {"300 K": [-535, -339, -157, -43], "600 K": [-628, -430, -238, -78], "900 K": [-680, -481, -286, -107]}, "b": {"300 K": [-533, -336, -154, -39], "600 K": [-623, -426, -233, -78], "900 K": [-677, -479, -284, -110]}, "c": {"300 K": [-543, -347, -168, -55], "600 K": [-650, -452, -261, -107], "900 K": [-713, -515, -320, -148]}}, "conductivity_over_relaxation_time_1e18_per_ohm_m_s": {"300 K": [0.048, 0.48, 4.6, 36], "600 K": [0.042, 0.42, 4.1, 33], "900 K": [0.036, 0.36, 3.5, 28]}, "conductivity_over_relaxation_time_by_axis_1e18_per_ohm_m_s": {"a": {"300 K": [0.045, 0.45, 4.3, 31], "600 K": [0.038, 0.38, 3.7, 27], "900 K": [0.031, 0.3, 2.9, 22]}, "b": {"300 K": [0.04, 0.39, 3.7, 24], "600 K": [0.033, 0.32, 3.1, 21], "900 K": [0.026, 0.25, 2.5, 18]}, "c": {"300 K": [0.059, 0.59, 5.8, 54], "600 K": [0.056, 0.56, 5.6, 50], "900 K": [0.051, 0.51, 5.0, 45]}}, "fermi_level_above_the_conduction_band_bottom_eV": {"300 K": [-0.09, -0.03, 0.05, 0.22], "600 K": [-0.25, -0.13, 0.0, 0.19], "900 K": [-0.43, -0.26, -0.07, 0.16]}, "conductivity_mass_in_electron_masses": {"300 K": [0.59, 0.59, 0.61, 0.78], "600 K": [0.66, 0.67, 0.68, 0.86], "900 K": [0.79, 0.79, 0.81, 1.0]}, "seebeck_mass_in_electron_masses": {"300 K": [1.4, 1.4, 1.5, 1.6], "600 K": [1.5, 1.5, 1.5, 1.7], "900 K": [1.6, 1.6, 1.6, 1.7]}, "highest_power_factor_over_relaxation_time_1e10_W_per_m_K2_s": {"300 K": 12, "600 K": 32, "900 K": 49}, "doping_at_that_power_factor_per_cm3": {"300 K": 2e+20, "600 K": 4e+20, "900 K": 6e+20}, "seebeck_coefficient_at_that_power_factor_microvolt_per_K": {"300 K": -131, "600 K": -144, "900 K": -163}, "gap_of_these_bands_eV": 2.37}, "ground_state": {"method": "r²SCAN", "program": "dft", "energy_above_hull_meV_per_atom": 8, "magnetic_order": "none"}, "notes_on_the_results": {"notes": ["The bands are r²SCAN's, corrected by a fit to HSE06's own levels at 38 k-points. Near the edges the fit misses a point that is left out of it by about 6 meV, on average.", "The bands have a gap of 2.37 eV, against a gap of 1.52 eV in r²SCAN with spin–orbit coupling.", "Within 0.3 eV of their bottom, the conduction bands have minima at a point near k = (1, 0.31, 0.3) (4 valleys) and at Γ (one valley, 0.23 eV higher). Here k is in the reciprocal axes of the conventional cell. Valleys with a barrier of under 15 meV between them count as one."]}, "run_times": {"this_property": ["r²SCAN+SOC single point with band energies, 6 runs (12 atoms, 48 k-points): from 20 s (bands at 8 k-points) to 70 s (bands at 69 k-points) on 16 vCPUs, summing to 4.6 min.", "Gaussian-process model of a hybrid's correction to the bands, 3 runs: 2 s each on 4 vCPUs (AMD EPYC), summing to 6 s.", "HSE06+SOC single point with band energies, 2 runs (12 atoms, 3×3×3 k-mesh, light settings): 14 min (bands at 18 k-points) and 15 min (bands at 12 k-points) on 16 vCPUs.", "BoltzTraP2, band interpolation and Boltzmann transport (12 atoms, 16 bands, 234 irreducible k-points): 6 s on 4 vCPUs (AMD EPYC).", "BoltzTraP2, band interpolation and search for valleys (12 atoms, 16 bands, 234 irreducible k-points): 3 s on 4 vCPUs (AMD EPYC).", "Together these used 8.9 vCPU-hours."]}}